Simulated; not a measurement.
{"series": "A surface atom desorbs with its end groups (the earlier steps: 2 × HBr on one cation; what leaves with it: Br₂)", "what_changes": "the surface and its site", "about": "These values are gathered from the members' own records, and the series may have further members that aren't given here. A pair of members is compared in the methods that have both. The methods disagree on it if two put it in opposite orders, each by more than any stated margin, and it's otherwise too close to tell if one is within that margin. Signs are counted likewise. A percentage is null where the mean size is within the margin. Agreement between methods doesn't show that they're right.", "quantities": [{"quantity": "the largest rise on the whole way from the reactants to the products, any desorption included, in eV", "methods_and_checks": ["Plane-wave PAW DFT on slabs in the DFT code, with no zero-point terms. A learned potential proposed the structures, r²SCAN+rVV10 converged them, and any other method is a single point on those. This sort of step hasn't been checked against measurements. Where 17 saddles from the same search were set against experiments, mostly for small molecules on silicon and metals, r²SCAN+rVV10's energy from the gas was off by 0.38 eV on average (70% of their mean size), and too low in 16. RPBE has no dispersion term, so can put a state that dispersion binds, as it does a large adsorbed molecule, far too high. The methods' agreement is therefore also counted without it."], "members": [{"member": "bare wurtzite ZnO(10-10); Zn", "r²SCAN+rVV10": 3.16, "HSE06-D3(BJ)": 3.21, "rev-vdW-DF2": 2.58, "RPBE": 1.46, "ωB97M-V": 3.13}, {"member": "bare zinc-blende ZnS(110); Zn", "note": "No saddle was found.", "r²SCAN+rVV10": 1.26, "HSE06-D3(BJ)": 1.41, "rev-vdW-DF2": 0.98, "RPBE": 0.15, "ωB97M-V": 1.16}], "agreement": {"margin": 0.03, "all methods but RPBE": {"on_each_member's_sign": {"agree": 2, "disagree": 0}, "on_each_pair's_order": {"agree": 1, "disagree": 0}}, "all methods": {"on_each_member's_sign": {"agree": 2, "disagree": 0}, "on_each_pair's_order": {"agree": 1, "disagree": 0}}, "HSE06-D3(BJ) against r²SCAN+rVV10": {"on_each_member's_sign": {"agree": 2, "disagree": 0}, "on_each_pair's_order": {"agree": 1, "disagree": 0}, "mean_difference": 0.1, "mean_absolute_difference_as_percent_of_the_mean_size": 4.5, "mean_absolute_difference_in_changes_between_members_as_percent_of_their_mean_size": 5.3}, "rev-vdW-DF2 against r²SCAN+rVV10": {"on_each_member's_sign": {"agree": 2, "disagree": 0}, "on_each_pair's_order": {"agree": 1, "disagree": 0}, "mean_difference": -0.43, "mean_absolute_difference_as_percent_of_the_mean_size": 19.5, "mean_absolute_difference_in_changes_between_members_as_percent_of_their_mean_size": 15.8}, "ωB97M-V against r²SCAN+rVV10": {"on_each_member's_sign": {"agree": 2, "disagree": 0}, "on_each_pair's_order": {"agree": 1, "disagree": 0}, "mean_difference": -0.065, "mean_absolute_difference_as_percent_of_the_mean_size": 2.9, "mean_absolute_difference_in_changes_between_members_as_percent_of_their_mean_size": 3.7}, "RPBE against r²SCAN+rVV10": {"on_each_member's_sign": {"agree": 2, "disagree": 0}, "on_each_pair's_order": {"agree": 1, "disagree": 0}, "mean_difference": -1.41, "mean_absolute_difference_as_percent_of_the_mean_size": 63.6, "mean_absolute_difference_in_changes_between_members_as_percent_of_their_mean_size": 31.1}}}, {"quantity": "the reaction energy, in eV", "methods_and_checks": ["Plane-wave PAW DFT on slabs in the DFT code, with no zero-point terms. A learned potential proposed the structures, r²SCAN+rVV10 converged them, and any other method is a single point on those. This sort of step hasn't been checked against measurements. Where 17 saddles from the same search were set against experiments, mostly for small molecules on silicon and metals, r²SCAN+rVV10's energy from the gas was off by 0.38 eV on average (70% of their mean size), and too low in 16. RPBE has no dispersion term, so can put a state that dispersion binds, as it does a large adsorbed molecule, far too high. The methods' agreement is therefore also counted without it."], "members": [{"member": "bare wurtzite ZnO(10-10); Zn", "r²SCAN+rVV10": 3.16, "HSE06-D3(BJ)": 3.21, "rev-vdW-DF2": 2.58, "RPBE": 1.33, "ωB97M-V": 3.13}, {"member": "bare zinc-blende ZnS(110); Zn", "r²SCAN+rVV10": 1.26, "HSE06-D3(BJ)": 1.41, "rev-vdW-DF2": 0.98, "RPBE": 0.15, "ωB97M-V": 1.16}], "agreement": {"margin": 0.03, "all methods but RPBE": {"on_each_member's_sign": {"agree": 2, "disagree": 0}, "on_each_pair's_order": {"agree": 1, "disagree": 0}}, "all methods": {"on_each_member's_sign": {"agree": 2, "disagree": 0}, "on_each_pair's_order": {"agree": 1, "disagree": 0}}, "HSE06-D3(BJ) against r²SCAN+rVV10": {"on_each_member's_sign": {"agree": 2, "disagree": 0}, "on_each_pair's_order": {"agree": 1, "disagree": 0}, "mean_difference": 0.1, "mean_absolute_difference_as_percent_of_the_mean_size": 4.5, "mean_absolute_difference_in_changes_between_members_as_percent_of_their_mean_size": 5.3}, "rev-vdW-DF2 against r²SCAN+rVV10": {"on_each_member's_sign": {"agree": 2, "disagree": 0}, "on_each_pair's_order": {"agree": 1, "disagree": 0}, "mean_difference": -0.43, "mean_absolute_difference_as_percent_of_the_mean_size": 19.5, "mean_absolute_difference_in_changes_between_members_as_percent_of_their_mean_size": 15.8}, "ωB97M-V against r²SCAN+rVV10": {"on_each_member's_sign": {"agree": 2, "disagree": 0}, "on_each_pair's_order": {"agree": 1, "disagree": 0}, "mean_difference": -0.065, "mean_absolute_difference_as_percent_of_the_mean_size": 2.9, "mean_absolute_difference_in_changes_between_members_as_percent_of_their_mean_size": 3.7}, "RPBE against r²SCAN+rVV10": {"on_each_member's_sign": {"agree": 2, "disagree": 0}, "on_each_pair's_order": {"agree": 1, "disagree": 0}, "mean_difference": -1.47, "mean_absolute_difference_as_percent_of_the_mean_size": 66.5, "mean_absolute_difference_in_changes_between_members_as_percent_of_their_mean_size": 37.9}}}]}